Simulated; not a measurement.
{"formula": "CdO", "space_group": "Fm-3m", "property": "the optical frequencies, with the atoms that move in each", "method": {"name": "lattice dynamics at Γ, starting from the crystal as relaxed in HSE06", "program": "our DFT code", "run_in": "HSE06", "as_run": ["Our DFT code calculated the vibrations at Γ by perturbation theory in HSE06, for the relaxed crystal."], "in_general": "The harmonic frequencies at the zone centre of the primitive cell are calculated in the ground state's own method and magnetic order, for a metal or an insulator. They leave out the longitudinal shift, anharmonicity and the rest of the zone, so they can't show that a crystal is stable. Against 15 or more crystals' measurements, r²SCAN's and HSE06's highest frequency was typically 2 or 3% off, more if soft. Our DFT code gives the force constants, or VASP the forces on displaced atoms, from which our own scripts take them. The scripts impose the crystal's symmetry and the acoustic sum rule, and find the modes."}, "notes": ["Our DFT code calculated the vibrations at Γ by perturbation theory in HSE06, for the relaxed crystal."], "structure": {"cell": {"a": 4.706}, "sites": [["Cd", "4a", 0, 0, 0], ["O", "4b", 0.5, 0.5, 0.5]], "relaxed_in": "HSE06", "starting_structure": "a measured one from the Crystallography Open Database"}, "values": {"lowest_optical_vibration_at_Γ_in_cm⁻¹": 249, "highest_vibration_at_Γ_without_the_longitudinal_shift_in_cm⁻¹": 249}, "notes_on_the_results": {"notes": ["Optical vibrations at Γ in cm⁻¹: 249 (×3). Its kinetic energy is 88% O and 12% Cd. In a polar crystal these are the transverse frequencies.", "Each element's frequency in cm⁻¹, if one of its atoms moved in every primitive cell, all in step, with the other atoms held, as a root mean square over sites and directions: Cd 88 and O 233. That leaves out the forces between an atom and its own copies, the nearest 3.3 Å away, so an atom that moved alone could be far faster. The root mean square of all the frequencies at Γ, with the three acoustic ones as zero, is 176 cm⁻¹."]}, "run_times": {"this_calculation": ["Our DFT code, HSE06 DFPT Γ-point phonons with their ground state (2 atoms, 10×10×10 k-mesh): 31 s on 16 vCPUs (Intel Xeon)."]}}